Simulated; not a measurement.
{"formula": "NiSbF", "space_group": "Pmmn", "property": "band gap", "method": {"name": "HSE06, without phonons or spin–orbit coupling", "program": "dft", "known_error": "In our tests HSE06 left no gap in two magnets that are measured to have one of about 1 eV or more."}, "notes": ["The calculation keeps the crystal's symmetry, so it could miss a gap that needs orbitals or charges to order, or atoms to pair.", "The remaining notes are on the crystal's structure and ground state.", "Without a U, r²SCAN can turn an insulating oxide or halide with moments into a metal."], "caution": "The crystal's structure or ground state is in some doubt; see the notes after the results.", "structure": {"origin_choice": 2, "cell": {"a": 3.136, "b": 4.179, "c": 6.724}, "sites": [["Ni", "2a", 0.25, 0.25, 0.2108], ["Sb", "2a", 0.25, 0.25, 0.8141], ["F", "2a", 0.25, 0.25, 0.4994]], "relaxed_in": "r²SCAN", "starting_structure": "a calculated one from the Open Quantum Materials Database"}, "values": {"band_gap_eV": 0.0, "sizes_of_the_largest_moments_within_atomic_spheres_μB": {"Ni": 0.72}}, "ground_state": {"method": "r²SCAN", "program": "dft", "energy_above_hull_meV_per_atom": 410, "band_gap_eV": 0.0, "band_gap_with_spin_orbit_eV": 0.0, "magnetic_order": "ferromagnetic", "kind_of_order_is_decided_in_this_method": false}, "notes_on_the_results": {"notes": ["Neither spin has a gap at the Fermi level in HSE06.", "The remaining notes are on the crystal's structure and ground state.", "The crystal's relaxation began in space group Pmn2_1 with 6 atoms in the primitive cell, and ended within 0.03 Å of the higher symmetry of space group Pmmn.", "The magnetic order is undecided, since the lowest states are too close to rank with confidence. DFT often gives a metal weak moments that the real one lacks, so this one's may not be real."]}, "run_times": {"this_property": ["HSE06 single point with band energies, 2 runs (6 atoms, 216 k-points, bands at 8 k-points, spin-polarised): 3.6 to 6.8 min each on 16 vCPUs (AMD EPYC).", "PBEsol+U single point, 2 runs (6 atoms, 32 k-points, spin-polarised): 8 to 10 s each on 4 vCPUs (AMD EPYC).", "PBEsol+U search for the lowest filling of the orbitals (6 atoms, 32 k-points, spin-polarised, light settings): 18 s on 4 vCPUs (AMD EPYC).", "Together these used 2.8 vCPU-hours."]}}